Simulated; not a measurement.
{"formula": "La5Ru2Ir", "space_group": "I4/mcm", "property": "electric field gradients and quadrupole couplings", "method": {"name": "r²SCAN", "program": "dft", "known_error": "These runs use's own PAW data, which differ from the ground state's."}, "notes": ["The gradients are for atoms at rest. Vzz is the tensor's principal value of largest size. A coupling is the size of eQVzz/h, for the isotope's tabulated quadrupole moment Q (Stone, IAEA, INDC(NDS)-0833, 2021). A site's number counts its element's sites in the structure's order.", "Spin–orbit coupling is left out, which can move the gradients at and beside Ir. In our tests it moved some heavy elements' by next to nothing, and Bi's in Bi₂Se₃ by over half."], "caution": "Some of these results are doubtful; see the notes after them.", "structure": {"cell": {"a": 7.7, "c": 14.015}, "sites": [["La", "4c", 0, 0, 0], ["La", "16l", 0.1746, 0.6746, 0.1391], ["Ru", "8h", 0.367, 0.867, 0], ["Ir", "4a", 0, 0, 0.25]], "relaxed_in": "r²SCAN", "starting_structure": "a calculated one from the Alexandria database"}, "values": {"sites": {"La1": {"Vzz_1e21_V_per_m2": -1.58, "asymmetry": 0.0, "isotope": "139La", "quadrupole_coupling_size_MHz": 7.88, "highest_NQR_line_MHz": 1.69}, "La2": {"Vzz_1e21_V_per_m2": 7.21, "asymmetry": 0.28, "isotope": "139La", "quadrupole_coupling_size_MHz": 35.9, "highest_NQR_line_MHz": 7.64}, "Ru": {"Vzz_1e21_V_per_m2": -7.69, "asymmetry": 0.22, "isotope": "101Ru", "quadrupole_coupling_size_MHz": 85.5, "highest_NQR_line_MHz": 25.4}, "Ir": {"Vzz_1e21_V_per_m2": -11.4, "asymmetry": 0.0, "Vzz_axis": "along c (towards a neighbouring La)", "isotope": "191Ir", "quadrupole_coupling_size_MHz": 226, "highest_NQR_line_MHz": 113}}}, "ground_state": {"method": "r²SCAN", "program": "dft", "energy_above_hull_meV_per_atom": 67, "magnetic_order": "none"}, "notes_on_the_results": {"notes": ["By Löwdin's projections in the DFT code, Ir's d orbitals hold 8.17 electrons, and dxy + dx²−y² − (dxz + dyz)/2 − dz² is −0.03, with z along the axis of Vzz. These counts move charge from anions to cations, so they compare only between sites with like neighbours, and to about 0.03 electron. A positive imbalance makes Vzz more positive, but uneven p orbitals, which aren't counted, often outweigh it.", "The gradient at Ir is less sure than the known error says.", "At La1, La2 and Ru, a coarser mesh of k-points may change the gradient by up to a quarter, or by 0.04 × 10²¹ V/m² where it is small."]}, "run_times": {"this_property": ["r²SCAN single point with electric field gradients (16 atoms, 432 k-points): 84 s on 4 vCPUs (Intel Xeon).", "r²SCAN single point with electric field gradients on a coarser k-mesh as a check (16 atoms, 245 k-points): 1.8 min on 4 vCPUs (Intel Xeon).", "r²SCAN single point (16 atoms, 245 k-points): 29 s on 16 vCPUs (Intel Xeon).", "Together these used 20 vCPU-minutes."]}}